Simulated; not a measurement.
{"formula": "MnFe2Cl6", "space_group": "Ibam", "property": "magnetic ground state among collinear orders", "method": {"name": "r²SCAN+U+rVV10 (U = 1.7 eV on Mn and 2.5 eV on Fe)", "program": "dft", "known_error": "On oxides and halides with a U in our tests, it told rightly whether a magnet has a net moment or is an antiferromagnet in 158 of 184, missed measured ordered moments by 0.3 μB on average, and gave an order to 10 of 11 that really have none. Its competing phases and elements may have used any of our builds. Put on one zero, their energies agreed within 0.13 meV per atom in nine of ten, but about one magnetic run in fifty ended in another state."}, "notes": ["The moments are spins alone, and a site's is that within a sphere whose radius is about 0.4 of its atom's shortest bond.", "A label such as Cl1 counts that element's sites, in the structure's order.", "In our tests on five chlorides and bromides, the gap in r²SCAN with a U was up to 1.5 eV too narrow."], "caution": "Some of these results are doubtful; see the notes after them.", "values": {"magnetic_order": "antiferromagnetic", "kind_of_order_is_decided_in_this_method": true, "net_moment_μB_per_formula_unit": 0.0, "site_moments_μB": {"Mn": [4.33, -4.33], "Fe": [3.52, -3.52], "Cl1": [0.05, -0.05, 0.0]}, "list_of_orders": [{"order": "the ground state's order (spins opposed in none of the Fe–Fe pairs at 3.59 Å, all at 3.72 Å, half at 3.76 Å, all of the Fe–Mn pairs at 4.07 Å, half of the Fe–Fe pairs at 5.23 Å and all at 5.25 Å)", "energy_meV_per_magnetic_atom": -45}, {"order": "spins opposed in none of the Fe–Fe pairs at 3.59 Å, none at 3.72 Å, all at 3.76 Å, all of the Fe–Mn pairs at 4.07 Å, all of the Fe–Fe pairs at 5.23 Å and none at 5.25 Å", "energy_meV_per_magnetic_atom": -39}, {"order": "spins opposed in all of the Fe–Fe pairs at 3.59 Å, none at 3.72 Å, half at 3.76 Å, half of the Fe–Mn pairs at 4.07 Å, half of the Fe–Fe pairs at 5.23 Å and all at 5.25 Å", "energy_meV_per_magnetic_atom": -32}, {"order": "spins opposed in half of the Fe–Fe pairs at 3.59 Å, half at 3.72 Å, half at 3.76 Å, 1/4 of the Fe–Mn pairs at 4.07 Å, all of the Fe–Fe pairs at 5.23 Å and all at 5.25 Å", "energy_meV_per_magnetic_atom": -31}, {"order": "Fe opposed to Mn (spins opposed in none of the Fe–Fe pairs at 3.59 Å, none at 3.72 Å, none at 3.76 Å, all of the Fe–Mn pairs at 4.07 Å, none of the Fe–Fe pairs at 5.23 Å and none at 5.25 Å)", "energy_meV_per_magnetic_atom": -28}, {"order": "parallel spins", "energy_meV_per_magnetic_atom": 0}]}, "structure": {"cell": {"a": 5.212, "b": 10.451, "c": 14.626}, "sites": [["Mn", "4a", 0, 0, 0.25], ["Fe", "8j", 0.2463, 0.1218, 0], ["Cl", "8j", 0.2562, 0.3764, 0], ["Cl", "16k", 0.2686, 0.132, 0.1592]], "relaxed_in": "r²SCAN+U+rVV10 (U = 1.7 eV on Mn and 2.5 eV on Fe)", "starting_structure": "a calculated one from the Alexandria database"}, "ground_state": {"method": "r²SCAN+U+rVV10", "program": "dft", "energy_above_hull_meV_per_atom": 86}, "notes_on_the_results": {"notes": ["By their coarse meshes of k-points, the list's energies can be several meV off.", "The crystal's relaxation moved far from the starting structure.", "Spins are parallel out to 3.62 Å, and opposed in all of the Fe–Fe pairs at 3.67 Å and in half at 3.74 Å. The pairs that Cl bridges at over 140° are Fe–Cl–Fe at 5.22 Å (179°), 3/4 opposed.", "This is the lowest state found from 26 collinear starts. The list's distances and energies, per Mn or Fe atom, are from rougher runs with fewer k-points, on the structure relaxed from parallel spins. With the two compared states relaxed and with the full k-points, this state lies 47 meV per Mn or Fe atom below parallel spins. The list leaves out further states, from −27 up.", "The electrons with a U may settle in several states, and this is the lowest that a search found in this cell. A run that starts from free atoms' orbitals, with high parallel spins, ends instead in another insulating state. That lies 3 meV per atom above the lowest state that a search of the orbitals finds, with both on a starting guess that a learned potential had relaxed and DFT hadn't."]}}